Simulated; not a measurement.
{"material": "amorphous SiO₂/largely crystalline HfO₂ with an oxide layer of 75% Tc and 25% B", "family": "dipole layers between amorphous silica and largely crystalline hafnia", "design": {"dopant": "B", "codopant": "Tc", "share": 75}, "added_cations_1e14_per_cm2": {"B": 1.81, "Tc": 5.44}, "method": "Learned potentials made this structure. NEP89 quenched the two films, and PET-MAD relaxed them, and then, with every mass set to 25 u, melted the middle of the stack at 5000 K, held it at 3200 K for 4.5 ps, cooled it to 1400 K in 9 ps and then to 100 K, and relaxed it. r²SCAN at 500 eV (PAW, Γ point, dipole correction) then relaxed it for up to 12 steps, towards 0.12 eV/Å. Atoms tagged 0 stayed where the potentials put them, and those tagged 2 moved as one body. The undoped stacks' and crystalline oxides' values were calculated beforehand in the DFT code, with the same PAW files. A threshold shift is the vacuum step of a blank, which is the same stack with a layer of HfO₂, less this stack's. In trials with Tc alone, no chain of bonds joined the silica to the hafnia in 8 of 11 cells. The shift of such a cell is that of two separate faces with the oxide between them, and not of a bonded gate stack.", "check_against_measurements": "This method missed its check: for six elements, differences between mean shifts were 0.32 V off, where 0.25 was allowed and predicting no change gives 0.44. That supports a large change's direction, and not its size. The other quantities are unchecked. No measured shift was compared for B. No measured shift was compared for Tc.", "limits": "There is no silicon channel, gate metal or fixed charge, and the layer was put at the interface by hand. The potentials have no explicit long-range electrostatics. PET-MAD's energies favour large dipoles more than r²SCAN's do, so it probably exaggerates differences between layers. The slab's free faces can set its gap. The melt's height is fixed by an assumed volume for each oxide, which the added thickness mostly repeats.", "note": "This is one small glass. Its step scatters from glass to glass by 0.6 to 1.2 V, depending on the layer, so only the mean of many is a prediction. A state's shares are as the DFT code divides it among the atoms, and another division would give other shares.", "zero_of_the_shifts": "The blank only adds HfO₂ to HfO₂, which should shift nothing, yet its vacuum step lies 0.26 ± 0.05 V from that of the stack with no layer, for an unknown cause. So the zero of these shifts is unsure by about that much, and those from the blank were mostly more negative than the measured ones.", "left_out_of_the_mean_because": "the gap was under 0.2 eV", "r2SCAN": {"vacuum_step_hafnia_less_silica_eV": 0.853, "slab_gap_eV": 0.024, "highest_filled_state_shares": {"Si": 0.0, "O": 0.89, "Hf": 0.02, "Tc": 0.07, "B": 0.01}, "lowest_empty_state_shares": {"Si": 0.01, "O": 0.56, "Hf": 0.0, "Tc": 0.42, "B": 0.0}, "threshold_shift_V": -2.379, "largest_force_left_eV_per_angstrom": 0.676, "dopants": {"B": {"effective_coordination_number": 2.79, "oxygen_bond_angstrom": 1.363, "share_of_its_oxygens_on_Si": 0.0, "share_of_its_oxygens_on_Hf": 0.67}, "Tc": {"effective_coordination_number": 3.77, "oxygen_bond_angstrom": 1.72, "share_of_its_oxygens_on_Si": 0.09, "share_of_its_oxygens_on_Hf": 0.22}}, "Si_O_Si_bridges": 47, "oxygens_on_one_Si": 2, "O_O_bonds": 0}, "structure_from_the_learned_potentials": {"cell_angstrom": [10.5, 10.5, 32.0], "elements": "Si Si O O Si O Si O Si Si O O O O O O Si O O Si O O Si O O O O O Si O O O O Si O O Si Si O O Si O Si Si O O Si Si O O O O O O Si O O O O O O O Si O O Si O Si Si O O Si O O O Hf Hf O Hf Hf O Hf Hf O O O O O O Hf O O O O O O O O O Hf Hf O O O Hf Hf O O O Hf O O O O Hf O Hf O O Hf Hf O Hf Hf Hf Hf O O O O O Hf O Hf O O O O O Hf O O O Hf O O O Tc O O O O O O O O Tc Tc B Tc O O O Tc O Tc O O O O O O O B O O", "tags": "10101111000111100010000110110000000110011110001110101001110001100001000111221222111212212211122122212112111212222121112212112121112222112121112211111111111111111111111111111111", "positions_angstrom": [[0.672, 3.541, 12.283], [3.743, 7.962, 6.423], [7.496, 3.199, 14.158], [6.683, 7.696, 8.318], [0.172, 6.293, 11.994], [1.338, 8.024, 9.631], [6.35, 9.506, 12.241], [2.658, 5.595, 9.404], [7.82, 4.75, 7.476], [2.595, 2.684, 7.753], [5.491, 1.182, 6.589], [8.306, 5.379, 15.59], [4.24, 5.944, 12.678], [2.591, 0.436, 12.697], [6.169, 9.842, 10.639], [7.615, 5.301, 8.995], [2.109, 6.927, 8.733], [10.08, 1.79, 8.589], [6.123, 6.6, 10.755], [6.416, 6.373, 9.203], [4.412, 10.348, 8.552], [3.906, 3.559, 8.072], [4.159, 0.345, 7.015], [7.92, 9.427, 12.696], [5.659, 8.13, 12.711], [9.396, 4.462, 7.313], [4.283, 2.313, 13.393], [4.348, 1.193, 10.864], [6.806, 7.455, 6.706], [1.114, 6.364, 7.601], [6.284, 1.548, 9.086], [2.072, 2.208, 9.189], [2.573, 7.153, 5.571], [4.028, 4.717, 9.193], [5.128, 5.672, 8.54], [0.256, 3.283, 10.724], [10.211, 7.954, 9.765], [6.64, 1.864, 7.52], [7.368, 5.939, 6.451], [1.823, 6.268, 11.837], [0.987, 0.697, 12.45], [10.304, 4.858, 12.692], [9.478, 9.004, 12.391], [9.496, 8.738, 6.778], [3.752, 9.564, 6.123], [1.523, 3.654, 7.079], [4.114, 0.962, 12.441], [0.612, 1.986, 9.813], [4.105, 4.363, 10.773], [0.493, 5.216, 5.383], [6.863, 5.817, 13.116], [6.892, 3.44, 7.243], [0.512, 2.137, 13.076], [9.544, 8.254, 8.339], [1.056, 6.641, 6.008], [10.012, 6.495, 10.497], [9.599, 9.052, 10.772], [0.737, 0.748, 10.841], [3.296, 7.754, 7.988], [2.926, 1.389, 6.862], [8.011, 1.134, 7.123], [0.024, 10.055, 13.049], [3.071, 5.155, 11.86], [10.473, 7.84, 5.826], [5.292, 7.533, 6.091], [9.605, 1.288, 7.095], [10.063, 10.273, 6.713], [5.314, 0.446, 9.777], [0.107, 3.94, 6.375], [7.954, 8.522, 6.236], [10.096, 2.412, 5.986], [5.683, 6.585, 12.308], [3.664, 1.25, 20.572], [8.191, 7.428, 21.033], [1.921, 4.011, 24.8], [8.641, 0.51, 26.182], [6.97, 2.458, 21.219], [4.639, 7.516, 24.606], [3.394, 0.512, 26.191], [6.055, 2.262, 25.081], [8.5, 5.704, 22.803], [1.716, 9.068, 20.94], [1.846, 2.406, 21.223], [9.892, 4.014, 24.596], [0.934, 0.532, 21.124], [9.891, 0.513, 24.599], [4.69, 2.266, 26.558], [5.762, 9.275, 22.951], [4.64, 0.516, 24.604], [0.808, 5.762, 25.081], [0.286, 3.763, 17.08], [4.381, 3.766, 18.384], [0.536, 2.296, 22.942], [9.889, 7.513, 24.596], [1.92, 7.514, 24.801], [6.182, 0.539, 21.106], [9.938, 2.265, 26.556], [7.498, 9.263, 26.605], [7.498, 5.758, 26.61], [7.055, 9.139, 21.233], [6.055, 9.262, 25.083], [0.418, 9.106, 19.216], [2.991, 4.129, 20.935], [2.248, 2.262, 26.617], [9.563, 7.489, 22.543], [9.862, 0.382, 22.412], [3.215, 5.808, 22.801], [2.249, 9.263, 26.616], [0.565, 9.202, 22.928], [3.393, 7.512, 26.193], [7.17, 0.512, 24.79], [4.64, 4.02, 24.606], [1.92, 0.512, 24.803], [3.296, 9.489, 22.334], [0.807, 2.262, 25.085], [5.837, 2.344, 22.941], [7.027, 5.754, 21.308], [5.767, 5.749, 22.965], [9.939, 9.258, 26.556], [8.644, 7.509, 26.182], [9.646, 3.975, 22.44], [7.497, 2.26, 26.605], [4.539, 0.592, 22.444], [4.294, 7.593, 22.47], [0.806, 9.262, 25.084], [1.753, 5.767, 21.269], [7.17, 4.012, 24.791], [4.372, 7.255, 18.392], [5.699, 4.05, 21.009], [3.274, 2.272, 22.748], [7.167, 7.51, 24.798], [3.393, 4.012, 26.192], [9.939, 5.76, 26.553], [8.643, 4.01, 26.181], [0.532, 5.687, 22.961], [0.882, 1.126, 16.609], [4.69, 5.763, 26.568], [2.976, 9.763, 19.452], [2.247, 5.763, 26.612], [4.327, 4.089, 22.499], [8.941, 10.038, 20.367], [8.595, 2.016, 22.318], [4.692, 9.265, 26.562], [6.053, 5.76, 25.089], [8.212, 4.079, 20.936], [1.685, 2.28, 19.072], [4.28, 0.882, 18.304], [10.461, 7.199, 18.193], [5.702, 7.504, 21.086], [5.438, 2.222, 16.295], [10.005, 7.517, 12.858], [2.879, 3.266, 15.743], [2.262, 3.884, 12.465], [8.917, 8.404, 18.541], [2.939, 7.416, 20.949], [0.494, 4.022, 20.972], [0.436, 2.242, 17.803], [6.032, 7.466, 18.401], [3.577, 0.416, 19.479], [5.266, 2.392, 18.13], [5.381, 0.091, 12.988], [6.493, 7.5, 16.78], [1.324, 6.459, 19.005], [7.096, 4.768, 14.621], [6.416, 9.03, 19.128], [3.968, 2.127, 15.202], [5.64, 4.707, 15.478], [0.419, 7.414, 21.119], [0.41, 7.485, 16.604], [6.74, 2.262, 19.006], [8.489, 9.332, 22.736], [9.365, 5.931, 18.179], [6.758, 6.036, 19.129], [9.55, 9.293, 19.392], [3.357, 0.601, 15.457], [9.442, 1.789, 18.469]]}, "structure_after_r2SCAN": {"cell_angstrom": [10.5, 10.5, 32.0], "elements": "Si Si O O Si O Si O Si Si O O O O O O Si O O Si O O Si O O O O O Si O O O O Si O O Si Si O O Si O Si Si O O Si Si O O O O O O Si O O O O O O O Si O O Si O Si Si O O Si O O O Hf Hf O Hf Hf O Hf Hf O O O O O O Hf O O O O O O O O O Hf Hf O O O Hf Hf O O O Hf O O O O Hf O Hf O O Hf Hf O Hf Hf Hf Hf O O O O O Hf O Hf O O O O O Hf O O O Hf O O O Tc O O O O O O O O Tc Tc B Tc O O O Tc O Tc O O O O O O O B O O", "tags": "10101111000111100010000110110000000110011110001110101001110001100001000111221222111212212211122122212112111212222121112212112121112222112121112211111111111111111111111111111111", "positions_angstrom": [[0.66, 3.537, 12.276], [3.743, 7.962, 6.423], [7.702, 3.006, 13.618], [6.683, 7.696, 8.318], [0.164, 6.289, 11.987], [1.34, 8.026, 9.627], [6.353, 9.506, 12.257], [2.656, 5.593, 9.395], [7.82, 4.75, 7.476], [2.595, 2.684, 7.753], [5.491, 1.182, 6.589], [8.172, 4.919, 15.482], [4.233, 5.953, 12.659], [2.603, 0.465, 12.708], [6.15, 9.829, 10.649], [7.615, 5.301, 8.995], [2.109, 6.927, 8.733], [10.08, 1.79, 8.589], [6.126, 6.602, 10.753], [6.416, 6.373, 9.203], [4.412, 10.348, 8.552], [3.906, 3.559, 8.072], [4.159, 0.345, 7.015], [7.931, 9.453, 12.683], [5.728, 8.098, 12.739], [9.396, 4.462, 7.313], [4.346, 2.363, 13.383], [4.369, 1.204, 10.899], [6.806, 7.455, 6.706], [1.114, 6.364, 7.601], [6.284, 1.548, 9.086], [2.072, 2.208, 9.189], [2.573, 7.153, 5.571], [4.028, 4.717, 9.193], [5.128, 5.672, 8.54], [0.252, 3.281, 10.714], [10.213, 7.955, 9.767], [6.64, 1.864, 7.52], [7.368, 5.939, 6.451], [1.812, 6.263, 11.828], [1.004, 0.703, 12.458], [10.284, 4.853, 12.675], [9.482, 9.011, 12.391], [9.496, 8.738, 6.778], [3.752, 9.564, 6.123], [1.523, 3.654, 7.079], [4.132, 0.992, 12.494], [0.615, 1.98, 9.818], [4.095, 4.364, 10.769], [0.493, 5.216, 5.383], [6.841, 5.702, 13.079], [6.892, 3.44, 7.243], [0.496, 2.137, 13.068], [9.544, 8.254, 8.339], [1.056, 6.641, 6.008], [10.014, 6.492, 10.483], [9.602, 9.051, 10.77], [0.748, 0.744, 10.844], [3.296, 7.754, 7.988], [2.926, 1.389, 6.862], [8.011, 1.134, 7.123], [0.048, 10.044, 13.038], [3.058, 5.15, 11.86], [10.473, 7.84, 5.826], [5.292, 7.533, 6.091], [9.605, 1.288, 7.095], [10.063, 10.273, 6.713], [5.304, 0.452, 9.797], [0.107, 3.94, 6.375], [7.954, 8.522, 6.236], [10.096, 2.412, 5.986], [5.684, 6.569, 12.302], [3.339, 0.78, 21.025], [7.859, 6.966, 21.5], [1.584, 3.546, 25.283], [8.304, 0.045, 26.665], [6.614, 1.987, 21.71], [4.302, 7.05, 25.089], [3.057, 0.047, 26.674], [5.718, 1.796, 25.564], [8.148, 5.24, 23.275], [1.367, 8.602, 21.444], [1.493, 1.932, 21.715], [9.555, 3.549, 25.079], [0.588, 0.065, 21.608], [9.554, 0.048, 25.082], [4.353, 1.8, 27.041], [5.431, 8.816, 23.415], [4.303, 0.051, 25.087], [0.471, 5.297, 25.564], [0.439, 3.435, 17.434], [3.915, 3.228, 19.046], [0.188, 1.83, 23.423], [9.552, 7.048, 25.08], [1.583, 7.049, 25.284], [5.843, 0.08, 21.546], [9.601, 1.8, 27.039], [7.161, 8.798, 27.088], [7.161, 5.293, 27.094], [6.715, 8.683, 21.68], [5.718, 8.797, 25.566], [0.086, 8.597, 19.729], [2.65, 3.649, 21.426], [1.91, 1.797, 27.1], [9.209, 7.026, 23.037], [9.525, -0.068, 22.917], [2.87, 5.339, 23.274], [1.912, 8.798, 27.099], [0.229, 8.732, 23.397], [3.056, 7.047, 26.676], [6.833, 0.047, 25.273], [4.303, 3.554, 25.089], [1.583, 0.047, 25.286], [2.969, 9.03, 22.794], [0.47, 1.797, 25.568], [5.502, 1.878, 23.412], [6.689, 5.283, 21.78], [5.421, 5.29, 23.431], [9.602, 8.793, 27.039], [8.307, 7.043, 26.666], [9.299, 3.505, 22.924], [7.16, 1.794, 27.088], [4.208, 0.113, 22.934], [3.967, 7.121, 22.952], [0.469, 8.796, 25.568], [1.414, 5.283, 21.75], [6.833, 3.547, 25.274], [4.155, 6.74, 18.66], [5.352, 3.584, 21.485], [2.933, 1.786, 23.22], [6.83, 7.045, 25.281], [3.056, 3.547, 26.675], [9.602, 5.294, 27.036], [8.306, 3.544, 26.664], [0.185, 5.228, 23.432], [0.871, 0.778, 16.959], [4.353, 5.298, 27.051], [2.625, 9.285, 19.895], [1.91, 5.298, 27.095], [3.986, 3.621, 22.992], [8.577, 9.551, 20.775], [8.248, 1.537, 22.782], [4.355, 8.8, 27.045], [5.716, 5.295, 25.572], [7.867, 3.601, 21.414], [1.355, 1.795, 19.557], [3.929, 0.442, 18.757], [10.168, 6.708, 18.579], [5.367, 7.039, 21.551], [5.16, 2.157, 16.761], [9.989, 7.512, 12.841], [2.864, 3.627, 15.564], [2.248, 3.882, 12.457], [8.625, 7.846, 18.996], [2.594, 6.949, 21.426], [0.15, 3.544, 21.462], [0.317, 1.888, 18.116], [5.811, 6.97, 18.777], [3.21, -0.072, 19.972], [4.826, 1.948, 18.522], [5.377, 0.07, 13.013], [6.371, 6.993, 17.183], [0.9, 5.882, 19.497], [7.102, 4.394, 14.334], [6.112, 8.529, 19.552], [4.034, 2.524, 15.227], [5.551, 4.038, 15.034], [0.072, 6.949, 21.607], [0.344, 7.221, 17.136], [6.258, 1.883, 19.435], [8.149, 8.883, 23.184], [9.106, 5.469, 18.189], [6.485, 5.563, 19.585], [9.214, 8.769, 19.859], [3.265, 1.024, 15.337], [9.197, 1.546, 18.504]]}, "run_times": ["melt and quench of 2 cells with the learned potential PET-MAD, 64 runs (176 atoms): 3,810 to 7,221 s each on 4 vCPUs (AMD EPYC).", "r²SCAN relaxation, 127 runs (176 atoms): 197 to 989 s each on 16 vCPUs (AMD EPYC, Intel Xeon).", "HSE06 single point, 3 runs (176 atoms): 1,290 to 1,454 s each on 16 vCPUs (AMD EPYC, Intel Xeon)."]}